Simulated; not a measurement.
{"formula": "KSi", "space_group": "P-43n", "property": "orbital make-up of the electronic states", "method": {"name": "r²SCAN, with Löwdin's projections of the states", "program": "our DFT code", "known_error": "In our tests on 61 crystals, our DFT code and VASP agreed within 0.05 eV on a centre and 1 point on a share nine times in ten, but another choice of orbitals often changes a share by 10 to 60% of itself, and typically moves a centre by 0.1 eV, or by 0.3 for an early metal's d and 0.7 for a metal's p."}, "notes": ["Our DFT code projects the states on free atoms' orbitals, made orthogonal by Löwdin's method, and our own script averages over energy, so counts and shares are approximate.", "A shell's centre is the mean energy of the middle 80% of its filled states, over all its element's atoms, and its marks are the means around their 10% and 90% points. Its count includes its share of the bonds, so a formally empty shell has one too.", "Energies are from the valence-band top, and states are counted down to −17 eV. A shell may have gaps between its marks, so its centre is a mean and needn't be a level. Weight in a distant band can pull a mark far out, and the centre too.", "The shares of the highest filled and the lowest empty state are means over any states that are degenerate with them. Those within 0.3 eV can differ, since a flatter band nearby can outweigh that state.", "The remaining notes are on the crystal's structure and ground state.", "The gap in r²SCAN is typically 20 to 30% too narrow, by our tests."], "caution": "Some of these results are doubtful; see the notes after them.", "values": {"filled_shells": {"K 3p": {"electrons_per_atom": 6.0, "centre_eV": -14.82, "lower_mark_eV": -15.1, "upper_mark_eV": -14.7}, "Si 3p": {"electrons_per_atom": 3.1, "centre_eV": -1.82, "lower_mark_eV": -6.9, "upper_mark_eV": -0.5}}, "shares_within_0.3_eV_of_the_valence_band_top_percent": {"Si 3p": 93, "the rest": 7}, "shares_within_0.3_eV_of_the_conduction_band_bottom_percent": {"Si 3p": 24, "the rest": 76}, "shares_of_the_highest_filled_state_percent": {"Si 3p": 94, "the rest": 6}, "shares_of_the_lowest_empty_state_percent": {"Si 3p": 22, "the rest": 78}}, "structure": {"cell": {"a": 12.621}, "sites": [["K", "8e", 0.1663, 0.1663, 0.1663], ["K", "24i", 0.0658, 0.1407, 0.6634], ["Si", "8e", 0.4324, 0.4324, 0.4324], ["Si", "24i", 0.0623, 0.4269, 0.6831]], "relaxed_in": "r²SCAN", "starting_structure": "a measured one from the Crystallography Open Database"}, "ground_state": {"method": "r²SCAN", "program": "our DFT code", "energy_above_hull_meV_per_atom": 0, "magnetic_order": "none"}, "notes_on_the_results": {"notes": ["The highest energy at which K 3p holds most of the states is −14.67 eV, and the next band begins 3.60 eV above that.", "The rest of the states lies in shells that aren't named, such as most elements' outer s, or in no orbital, as between the atoms. At the conduction-band bottom it is so large that the named shells are a poor description. Most metals' empty p shells aren't projected on, so their neighbours' counts and shares take in part of that weight."]}, "run_times": {"this_property": ["Our DFT code, r²SCAN single point with density of states (64 atoms, 3×3×3 k-mesh, 5×5×5 k-mesh for the density of states): 3.6 min on 16 vCPUs (AMD EPYC)."]}}